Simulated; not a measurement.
{"formula": "VCrCo2", "space_group": "P4/mmm", "property": "magnetic ground state among collinear orders", "method": {"name": "r²SCAN", "program": "dft", "known_error": "On metals of V to Ni other than oxides and halides in our tests, it told rightly whether a magnet has a net moment or is an antiferromagnet in 82 of 96, made strong magnets' net moments 14% too large on average, and gave moments to 13 of 22 that have no magnetic order. Its competing phases and elements may have used any of our builds. Put on one zero, their energies agreed within 0.13 meV per atom in nine of ten, but about one magnetic run in fifty ended in another state."}, "notes": ["The moments are spins alone, and a site's is that within a sphere whose radius is about 0.4 of its atom's shortest bond.", "The polarisation is averaged over about 0.1 eV.", "Moments that are too large can reverse the polarisation's sign, as they do in iron.", "r²SCAN puts the magnetic metals Cr, Fe and Co too low in energy beside many of their compounds, so one that has been made can seem unstable, most of all where that element is among its competing phases.", "In our tests r²SCAN made most magnetic metals' net moments too large, a few by over half. A weak moment can be several times too large, and even a large one may not be real."], "caution": "Some of these results are doubtful; see the notes after them.", "values": {"magnetic_order": "ferromagnetic", "kind_of_order_is_decided_in_this_method": true, "net_moment_μB_per_formula_unit": 4.88, "magnetisation_T": 1.21, "site_moments_μB": {"V": -0.13, "Cr": 2.27, "Co": 1.43}, "spin_polarisation_at_fermi_level_percent": 72, "list_of_orders": [{"order": "parallel spins", "energy_meV_per_magnetic_atom": 0}, {"order": "spins opposed in 1/4 of the Co–Cr pairs at 2.48 Å and half of the Co–Co pairs at 2.86 Å", "energy_meV_per_magnetic_atom": 87}, {"order": "spins opposed in 1/4 of the Co–Cr pairs at 2.48 Å and 1/4 of the Co–Co pairs at 2.86 Å", "energy_meV_per_magnetic_atom": 93}]}, "structure": {"cell": {"a": 4.044, "c": 2.887}, "sites": [["V", "1a", 0, 0, 0], ["Cr", "1c", 0.5, 0.5, 0], ["Co", "2e", 0, 0.5, 0.5]], "relaxed_in": "r²SCAN", "starting_structure": "a calculated one from the Alexandria database"}, "ground_state": {"method": "r²SCAN", "program": "dft", "energy_above_hull_meV_per_atom": 52}, "notes_on_the_results": {"notes": ["By their coarse meshes of k-points, the list's energies can be several meV off.", "The crystal's relaxation moved far from the starting structure.", "This is the lowest state found from 16 collinear starts. The list's distances and energies, per Cr or Co atom, are from rougher runs with fewer k-points, on the structure relaxed from parallel spins. With the two compared states relaxed and with the full k-points, the best other state lies 68 meV per Cr or Co atom higher. The list leaves out further states, from +155 up."]}}